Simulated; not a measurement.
{"formula": "CeHf2N4", "space_group": "Cmcm", "property": "orbital make-up of the electronic states", "method": {"name": "r²SCAN, with Löwdin's projections of the states", "program": "our DFT code", "known_error": "In our tests on 61 crystals, our DFT code and VASP agreed within 0.05 eV on a centre and 1 point on a share nine times in ten, but another choice of orbitals often changes a share by 10 to 60% of itself, and typically moves a centre by 0.1 eV, or by 0.3 for an early metal's d and 0.7 for a metal's p."}, "notes": ["Our DFT code projects the states on free atoms' orbitals, made orthogonal by Löwdin's method, and our own script averages over energy, so counts and shares are approximate.", "A shell's centre is the mean energy of the middle 80% of its filled states, over all its element's atoms, and its marks are the means around their 10% and 90% points. Its count includes its share of the bonds, so a formally empty shell has one too.", "What a shell has below the lowest energy that is counted, as in the 2s bands of N, O and F, is left out, so its count can be short.", "Energies are from the Fermi level, and states are counted down to −12 eV. A shell may have gaps between its marks, so its centre is a mean and needn't be a level. Weight in a distant band can pull a mark far out, and the centre too.", "Densities of states are of both spins, and are converged to about 5%, except beside narrow peaks and in dips. Those at the Fermi level are averaged over about 0.1 eV, so beside a steep edge they take in its tail.", "The rest of the states lies in shells that aren't named, such as most elements' outer s, or in no orbital, as between the atoms. Most metals' empty p shells aren't projected on, so their neighbours' counts and shares take in part of that weight.", "The d shell of Ce is wide enough to take in part of the neighbours' states, so its weight in the filled states and at the Fermi level can be too high.", "These states are calculated without spin–orbit coupling, which would split Ce 4f and Hf 5d.", "The remaining notes are on the crystal's structure and ground state.", "r²SCAN leaves the 4f electron of trivalent Ce at the Fermi level, which can make an insulator a metal. A partly filled 4f shell has several states in r²SCAN, and a calculation can end in one that is up to 0.1 eV per atom above the lowest."], "caution": "The crystal's structure or ground state is in some doubt; see the notes after the results.", "structure": {"cell": {"a": 3.213, "b": 10.578, "c": 10.611}, "sites": [["Ce", "4c", 0, 0.1093, 0.25], ["Hf", "8f", 0, 0.3665, 0.0672], ["N", "4a", 0, 0, 0], ["N", "4c", 0, 0.458, 0.25], ["N", "8f", 0, 0.2664, 0.6136]], "relaxed_in": "r²SCAN", "starting_structure": "a calculated one from the Alexandria database"}, "values": {"filled_shells": {"Ce 5d": {"electrons_per_atom": 1.6, "centre_eV": -3.04, "lower_mark_eV": -4.7, "upper_mark_eV": -1.4}, "Ce 4f": {"electrons_per_atom": 0.9, "centre_eV": -1.62, "lower_mark_eV": -3.2, "upper_mark_eV": -0.7}, "Hf 5d": {"electrons_per_atom": 1.9, "centre_eV": -3.25, "lower_mark_eV": -4.7, "upper_mark_eV": -1.6}, "N 2p": {"electrons_per_atom": 4.0, "centre_eV": -2.62, "lower_mark_eV": -4.4, "upper_mark_eV": -1.0}}, "states_at_the_fermi_level_per_eV_per_atom": 0.013, "mean_states_per_eV_per_atom_in_ranges_from_the_fermi_level": {"−1.5 to 0 eV": 0.47, "−0.3 to 0 eV": 0.029, "0 to 0.3 eV": 0.024, "0 to 1.5 eV": 1.2}, "shares_at_the_fermi_level_percent": {"N 2p": 49, "Hf 5d": 21, "Ce 4f": 17, "Ce 5d": 10, "the rest": 3}, "states_at_the_fermi_level_per_eV_per_atom_of_its_element": {"Ce 5d": 0.009, "Ce 4f": 0.016, "Hf 5d": 0.01, "N 2p": 0.011}}, "ground_state": {"method": "r²SCAN", "program": "our DFT code", "energy_above_hull_meV_per_atom": 4, "magnetic_order": "none"}, "notes_on_the_results": {"notes": ["Within 1.5 eV of the Fermi level the density of states, per eV and atom and averaged over about 0.1 eV, is highest (2.92) at +1.15 eV. It stays above half of that from +0.88 to +1.48 eV. Within 1.5 eV of the Fermi level it is lowest (0.012) at +0.05 eV.", "The remaining notes are on the crystal's structure and ground state.", "The ground state's bands, in r²SCAN, touch or overlap only slightly, and that functional can close a real gap."]}, "run_times": {"this_property": ["Our DFT code, r²SCAN single point with density of states (14 atoms, 576 k-points, 3,087-point k-mesh for the density of states): 95 s on 16 vCPUs (Intel Xeon)."]}}